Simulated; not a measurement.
{"formula": "C16H16CuN2O10", "space_group": "P-1", "property": "electric field gradients and quadrupole couplings", "method": {"name": "r²SCAN+rVV10", "program": "dft", "known_error": "In our tests on 74 crystals, none a known magnet or with a U, 83 quadrupole couplings lay typically 10% from the measured ones, but small ones can be far off, and in four salts with nearly degenerate d orbitals Fe's Mössbauer splittings were mostly 1.6 to 3 times too large."}, "notes": ["The gradients are for atoms at rest. Vzz is the tensor's principal value of largest size. A coupling is the size of eQVzz/h, for the isotope's tabulated quadrupole moment Q (Stone, IAEA, INDC(NDS)-0833, 2021). A site's number counts its element's sites in the structure's order.", "The gradients are those of the magnetic state, whose order, uneven filling of the orbitals or slight distortion can give a site a gradient or an asymmetry that the structure's symmetry forbids. Where it makes a site's atoms differ, the largest is given. An NQR line leaves out the hyperfine field of that order, which would split it.", "Our tests had no ²H, and no ¹⁴N in a molecule. Where water or a CH₃, NH₃ or NH₄ group turns, a measured coupling is an average, and can be far smaller.", "The remaining notes are on the crystal's structure and ground state.", "Without a U, the gap in r²SCAN+rVV10 of a compound with moments on an open d shell can be several times too narrow.", "r²SCAN+rVV10 can choose the wrong magnetic order, or give one to a crystal that really has none."], "caution": "Some of these results are doubtful; see the notes after them.", "structure": {"cell": {"a": 5.086, "b": 7.134, "c": 11.856, "alpha": 94.19, "beta": 92.04, "gamma": 100.44}, "sites": [["N", "2i", 0.0349, 0.723, 0.5391], ["H", "2i", 0.0084, 0.5398, 0.9063], ["H", "2i", 0.2491, 0.6988, 0.8375], ["H", "2i", 0.3507, 0.5217, 0.919], ["H", "2i", 0.3262, 0.9683, 0.416], ["H", "2i", 0.427, 0.7953, 0.033], ["H", "2i", 0.4217, 0.4227, 0.5807], ["H", "2i", 0.431, 0.157, 0.273], ["H", "2i", 0.4557, 0.6523, 0.2266], ["Cu", "1a", 0, 0, 0], ["C", "2i", 0.0375, 0.2329, 0.5725], ["C", "2i", 0.0722, 0.9425, 0.2648], ["C", "2i", 0.1379, 0.8981, 0.3737], ["C", "2i", 0.1774, 0.1496, 0.7924], ["C", "2i", 0.212, 0.6213, 0.9134], ["C", "2i", 0.2595, 0.0863, 0.217], ["C", "2i", 0.2864, 0.3214, 0.6248], ["C", "2i", 0.3541, 0.2801, 0.7317], ["O", "2i", 0.134, 0.3786, 0.4087], ["O", "2i", 0.2373, 0.7485, 0.0134], ["O", "2i", 0.246, 0.1168, 0.8932], ["O", "2i", 0.263, 0.7896, 0.5795], ["O", "2i", 0.2464, 0.1388, 0.1197]], "relaxed_in": "r²SCAN+rVV10", "starting_structure": "a measured one from the Crystallography Open Database"}, "values": {"sites": {"N": {"Vzz_1e21_V_per_m2": -2.32, "asymmetry": 0.37, "isotope": "14N", "quadrupole_coupling_size_MHz": 1.15, "highest_NQR_line_MHz": 0.966}, "H1": {"Vzz_1e21_V_per_m2": 2.74, "asymmetry": 0.09, "isotope": "2H", "quadrupole_coupling_size_MHz": 0.19, "highest_NQR_line_MHz": 0.147}, "H2": {"Vzz_1e21_V_per_m2": 2.73, "asymmetry": 0.08, "isotope": "2H", "quadrupole_coupling_size_MHz": 0.189, "highest_NQR_line_MHz": 0.145}, "H3": {"Vzz_1e21_V_per_m2": 2.76, "asymmetry": 0.1, "isotope": "2H", "quadrupole_coupling_size_MHz": 0.19, "highest_NQR_line_MHz": 0.147}, "H4": {"Vzz_1e21_V_per_m2": 2.77, "asymmetry": 0.04, "isotope": "2H", "quadrupole_coupling_size_MHz": 0.191, "highest_NQR_line_MHz": 0.145}, "H5": {"Vzz_1e21_V_per_m2": 3.58, "asymmetry": 0.14, "isotope": "2H", "quadrupole_coupling_size_MHz": 0.247, "highest_NQR_line_MHz": 0.194}, "H6": {"Vzz_1e21_V_per_m2": 2.82, "asymmetry": 0.04, "isotope": "2H", "quadrupole_coupling_size_MHz": 0.195, "highest_NQR_line_MHz": 0.148}, "H7": {"Vzz_1e21_V_per_m2": 2.45, "asymmetry": 0.07, "isotope": "2H", "quadrupole_coupling_size_MHz": 0.17, "highest_NQR_line_MHz": 0.13}, "H8": {"Vzz_1e21_V_per_m2": 2.85, "asymmetry": 0.06, "isotope": "2H", "quadrupole_coupling_size_MHz": 0.197, "highest_NQR_line_MHz": 0.151}, "Cu": {"Vzz_1e21_V_per_m2": -16.4, "asymmetry": 0.25, "Vzz_axis": "at 90° to its shortest bond (to O)", "isotope": "63Cu", "quadrupole_coupling_size_MHz": 87.2, "highest_NQR_line_MHz": 44.1}, "C1": {"Vzz_1e21_V_per_m2": 2.72, "asymmetry": 0.77}, "C2": {"Vzz_1e21_V_per_m2": 1.25, "asymmetry": 0.46}, "C3": {"Vzz_1e21_V_per_m2": 3.93, "asymmetry": 0.09}, "C4": {"Vzz_1e21_V_per_m2": 3.45, "asymmetry": 0.8}, "C5": {"Vzz_1e21_V_per_m2": 4.11, "asymmetry": 0.12}, "C6": {"Vzz_1e21_V_per_m2": 5.09, "asymmetry": 0.45}, "C7": {"Vzz_1e21_V_per_m2": 3.85, "asymmetry": 0.31}, "C8": {"Vzz_1e21_V_per_m2": 2.13, "asymmetry": 0.38}, "O1": {"Vzz_1e21_V_per_m2": -21.9, "asymmetry": 0.74, "isotope": "17O", "quadrupole_coupling_size_MHz": 13.6, "highest_NQR_line_MHz": 3.75}, "O2": {"Vzz_1e21_V_per_m2": -16.1, "asymmetry": 0.94, "isotope": "17O", "quadrupole_coupling_size_MHz": 9.94, "highest_NQR_line_MHz": 2.65}, "O3": {"Vzz_1e21_V_per_m2": 11.2, "asymmetry": 0.8, "isotope": "17O", "quadrupole_coupling_size_MHz": 6.91, "highest_NQR_line_MHz": 1.89}, "O4": {"Vzz_1e21_V_per_m2": -21.4, "asymmetry": 0.8, "isotope": "17O", "quadrupole_coupling_size_MHz": 13.3, "highest_NQR_line_MHz": 3.62}, "O5": {"Vzz_1e21_V_per_m2": -13.5, "asymmetry": 0.15, "isotope": "17O", "quadrupole_coupling_size_MHz": 8.38, "highest_NQR_line_MHz": 2.5}}}, "ground_state": {"method": "r²SCAN+rVV10", "program": "dft", "energy_above_hull_meV_per_atom": 378, "magnetic_order": "ferromagnetic", "kind_of_order_is_decided_in_this_method": false}, "notes_on_the_results": {"notes": ["By Löwdin's projections, Cu's d orbitals hold 9.27 electrons, and dxy + dx²−y² − (dxz + dyz)/2 − dz² is −0.61, with z along the axis of Vzz. These counts move charge from anions to cations, so they compare only between sites with like neighbours, and to about 0.03 electron. A positive imbalance makes Vzz more positive, but uneven p orbitals, which aren't counted, often outweigh it.", "Where the asymmetry is near 1, Vzz's sign and axis say little.", "The remaining notes are on the crystal's structure and ground state.", "Its volume ends 8% smaller than in the measured structure from which it began. The calculation leaves out thermal and zero-point expansion.", "The magnetic order is undecided, since the lowest states are too close to rank with confidence."]}, "run_times": {"this_property": ["r²SCAN+rVV10 single point with electric field gradients (45 atoms, 120 k-points, spin-polarised): 79 s on 16 vCPUs (AMD EPYC).", "r²SCAN+rVV10 single point (45 atoms, 120 k-points, spin-polarised): 1.7 min on 16 vCPUs (AMD EPYC).", "Together these used 48 vCPU-minutes."]}}